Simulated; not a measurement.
{"material": "amorphous SiO₂/largely crystalline HfO₂ with an oxide layer of 75% Tb and 25% Ti", "family": "dipole layers between amorphous silica and largely crystalline hafnia", "design": {"dopant": "Ti", "codopant": "Tb", "share": 75}, "added_cations_1e14_per_cm2": {"Tb": 5.44, "Ti": 1.81}, "method": "Learned potentials made this structure. NEP89 quenched the two films, and PET-MAD relaxed them, and then, with every mass set to 25 u, melted the middle of the stack at 5000 K, held it at 3200 K for 4.5 ps, cooled it to 1400 K in 9 ps and then to 100 K, and relaxed it. r²SCAN in our DFT code at 500 eV (PAW, Γ point, dipole correction) then relaxed it for up to 12 steps, towards 0.12 eV/Å. Atoms tagged 0 stayed where the potentials put them, and those tagged 2 moved as one body. The undoped stacks' and crystalline oxides' values were calculated beforehand in our DFT code, with the same PAW files. A threshold shift is the vacuum step of a blank, which is the same stack with a layer of HfO₂, less this stack's. The learned potential is poor for open 4f shells, so it melted Y in place of Tb, and only the DFT relaxation tells the two apart. There Tb is trivalent, with its 4f electrons held in the core, so their levels are left out of the gap.", "check_against_measurements": "This method missed its check: for six elements, differences between mean shifts were 0.32 V off, where 0.25 was allowed and predicting no change gives 0.44. That supports a large change's direction, and not its size. The other quantities are unchecked. No measured shift was compared for Tb. Measured with Ti alone, in other stacks: about +0.25 V for 1 nm of its oxide (Maeng et al., Applied Physics Letters 96, 082905, 2010).", "limits": "There is no silicon channel, gate metal or fixed charge, and the layer was put at the interface by hand. The potentials have no explicit long-range electrostatics. PET-MAD's energies favour large dipoles more than r²SCAN's do, so it probably exaggerates differences between layers. The slab's free faces can set its gap. The melt's height is fixed by an assumed volume for each oxide, which the added thickness mostly repeats.", "note": "This is one small glass. Its step scatters from glass to glass by 0.6 to 1.2 V, depending on the layer, so only the mean of many is a prediction. A state's shares are as our DFT code divides it among the atoms, and another division would give other shares.", "caution": "Some of these results are doubtful; see the notes after them.", "zero_of_the_shifts": "The blank only adds HfO₂ to HfO₂, which should shift nothing, yet its vacuum step lies 0.26 ± 0.05 V from that of the stack with no layer, for an unknown cause. So the zero of these shifts is unsure by about that much, and those from the blank were mostly more negative than the measured ones. This layer's mean shift is negative from the blank and positive from the stack with no layer, so the calculation doesn't show which way it moves a threshold.", "threshold_shift_of_all_cells_V": {"mean": -0.257, "standard_error": 0.068, "cells": 128, "mean_from_the_stack_with_no_layer": 0.008}, "r2SCAN": {"vacuum_step_hafnia_less_silica_eV": -0.964, "slab_gap_eV": 3.344, "highest_filled_state_shares": {"Si": 0.0, "O": 0.95, "Hf": 0.02, "Tb": 0.03, "Ti": 0.0}, "lowest_empty_state_shares": {"Si": 0.01, "O": 0.21, "Hf": 0.01, "Tb": 0.01, "Ti": 0.75}, "threshold_shift_V": -0.516, "largest_force_left_eV_per_angstrom": 0.072, "dopants": {"Tb": {"effective_coordination_number": 5.55, "oxygen_bond_angstrom": 2.272, "share_of_its_oxygens_on_Si": 0.23, "share_of_its_oxygens_on_Hf": 0.65}, "Ti": {"effective_coordination_number": 4.0, "oxygen_bond_angstrom": 1.837, "share_of_its_oxygens_on_Si": 0.22, "share_of_its_oxygens_on_Hf": 0.56}}, "Si_O_Si_bridges": 45, "oxygens_on_one_Si": 6, "O_O_bonds": 0}, "structure_from_the_learned_potentials": {"cell_angstrom": [10.5, 10.5, 29.0], "elements": "Si O Si O O O O O O Si O O Si O O O Si O O O Si O O O Si O O O O O Si O Si Si Si Si Si Si O O O O O Si Si O O O Si O O Si O Si Si O O Si O Si O O O O Si O O O O O Si O O Hf O O O O O O O O Hf Hf O Hf O O Hf O O O O O O O O O Hf Hf Hf Hf Hf Hf Hf O Hf O O O O O Hf Hf Hf Hf O O O Hf O O O Hf O O O Hf O O O O O Hf Hf O O O O Hf O Hf O O O Tb Tb Tb O O O Ti O O O O Ti Tb O Tb O O Tb O O", "tags": "001010011000010001111111000001010000111000110110110101100110010001101110211221221112112121212112221212111221111211212211222211222212122112121221111111111111111111111", "positions_angstrom": [[4.132, 8.754, 5.915], [2.688, 8.373, 5.214], [9.757, 9.55, 12.259], [7.721, 10.191, 6.277], [8.214, 9.068, 12.242], [3.812, 10.216, 6.523], [1.936, 1.716, 6.034], [3.827, 3.247, 9.964], [4.031, 8.994, 12.193], [5.612, 3.394, 6.627], [0.353, 2.418, 8.124], [10.269, 0.332, 6.63], [8.254, 7.881, 8.451], [9.212, 2.813, 10.306], [8.756, 3.938, 7.886], [3.432, 5.638, 8.334], [9.342, 2.672, 8.717], [1.875, 1.98, 10.843], [2.022, 7.402, 12.249], [6.15, 2.795, 10.867], [3.523, 7.595, 11.597], [5.668, 5.252, 10.173], [7.952, 2.442, 12.646], [1.266, 6.47, 9.898], [0.407, 1.832, 6.585], [3.043, 1.366, 8.303], [9.001, 9.326, 8.434], [4.945, 4.82, 6.204], [0.233, 7.231, 5.535], [10.498, 8.504, 11.216], [9.237, 6.753, 5.974], [3.476, 7.72, 9.978], [8.638, 3.799, 6.259], [2.546, 6.866, 8.958], [3.883, 5.871, 6.779], [1.753, 7.31, 6.061], [0.676, 7.034, 11.299], [6.465, 3.1, 12.442], [4.111, 0.594, 10.551], [9.83, 2.774, 5.758], [2.514, 5.866, 5.883], [5.71, 3.415, 8.232], [0.023, 2.825, 12.55], [1.641, 2.493, 12.387], [7.04, 8.724, 6.057], [6.512, 4.721, 12.591], [10.456, 9.464, 13.715], [8.46, 1.379, 8.239], [5.359, 3.704, 9.768], [9.695, 0.558, 11.648], [4.424, 7.41, 6.803], [7.251, 8.348, 11.175], [5.634, 8.903, 5.253], [5.779, 5.823, 11.699], [9.284, 2.114, 11.771], [9.16, 6.843, 7.596], [8.917, 5.226, 5.546], [3.194, 1.754, 9.888], [8.011, 7.531, 9.983], [3.354, 1.25, 6.735], [6.888, 8.104, 7.579], [10.369, 5.86, 12.036], [7.098, 3.296, 5.962], [4.581, 2.198, 6.223], [8.854, 0.055, 7.389], [2.296, 1.53, 13.472], [5.817, 0.344, 12.674], [1.863, 7.658, 7.68], [6.571, 7.165, 11.997], [4.256, 6.248, 12.115], [5.03, 10.159, 11.511], [8.114, 7.74, 5.311], [9.304, 1.464, 23.732], [6.829, 1.581, 18.464], [8.187, 4.969, 20.088], [6.495, 1.461, 23.782], [9.304, 4.966, 23.73], [8.28, 8.533, 20.128], [1.565, 3.212, 21.971], [4.06, 8.462, 23.733], [2.955, 10.306, 18.11], [0.215, 1.439, 19.946], [9.4, 6.378, 16.02], [0.099, 10.211, 23.359], [8.202, 10.32, 17.979], [1.587, 1.451, 18.509], [4.055, 1.469, 23.728], [2.871, 1.421, 20.157], [7.932, 1.463, 22.259], [0.407, 3.01, 17.82], [4.096, 6.712, 21.774], [8.686, 1.041, 15.03], [9.31, 8.464, 23.733], [5.408, 1.414, 19.991], [0.383, 10.445, 17.802], [4.052, 4.966, 23.734], [6.494, 4.962, 23.784], [4.09, 3.219, 21.773], [4.186, 3.081, 19.712], [5.349, 6.713, 23.359], [7.14, 5.018, 18.246], [2.683, 4.964, 22.257], [9.458, 10.152, 19.599], [9.684, 6.619, 19.641], [4.083, 6.846, 19.584], [6.815, 3.213, 21.97], [0.102, 6.713, 23.355], [2.291, 4.382, 15.89], [0.33, 4.903, 19.819], [8.333, 3.153, 18.232], [8.181, 1.38, 20.107], [9.341, 3.212, 21.776], [9.697, 3.237, 19.697], [1.718, 8.58, 17.876], [7.932, 4.963, 22.259], [4.319, 10.173, 19.712], [9.344, 10.211, 21.775], [1.245, 4.963, 23.78], [7.851, 5.026, 16.361], [1.77, 4.744, 17.712], [1.244, 1.462, 23.786], [6.501, 8.464, 23.785], [6.818, 10.212, 21.967], [5.344, 3.213, 23.357], [5.833, 9.411, 15.789], [5.82, 3.522, 18.695], [6.82, 6.714, 21.972], [5.352, 10.211, 23.357], [1.568, 10.213, 21.971], [4.094, 10.21, 21.776], [5.505, 10.455, 18.019], [9.344, 6.714, 21.773], [0.221, 8.338, 19.29], [2.687, 8.464, 22.259], [2.681, 1.463, 22.26], [0.518, 8.265, 16.298], [3.324, 4.947, 20.051], [1.571, 6.715, 21.965], [8.331, 6.755, 18.18], [0.095, 3.212, 23.359], [2.88, 8.517, 20.066], [7.936, 8.463, 22.26], [1.251, 8.461, 23.782], [5.381, 8.472, 19.631], [2.106, 4.0, 12.957], [8.773, 2.956, 16.067], [1.706, 8.354, 14.436], [6.46, 0.81, 14.671], [6.766, 2.07, 16.51], [2.956, 2.992, 18.129], [0.623, 6.481, 14.529], [0.486, 4.971, 13.564], [3.036, 8.794, 16.085], [5.602, 6.311, 18.31], [5.499, 2.731, 13.678], [9.686, 4.484, 14.688], [4.332, 10.09, 16.484], [6.869, 8.444, 17.89], [0.084, 5.854, 17.5], [3.469, 2.942, 14.66], [6.113, 9.332, 10.572], [2.623, 6.712, 18.115], [9.473, 9.841, 16.023], [4.186, 1.091, 15.58], [8.316, 8.038, 15.942]]}, "structure_after_r2SCAN": {"cell_angstrom": [10.5, 10.5, 29.0], "elements": "Si O Si O O O O O O Si O O Si O O O Si O O O Si O O O Si O O O O O Si O Si Si Si Si Si Si O O O O O Si Si O O O Si O O Si O Si Si O O Si O Si O O O O Si O O O O O Si O O Hf O O O O O O O O Hf Hf O Hf O O Hf O O O O O O O O O Hf Hf Hf Hf Hf Hf Hf O Hf O O O O O Hf Hf Hf Hf O O O Hf O O O Hf O O O Hf O O O O O Hf Hf O O O O Hf O Hf O O O Tb Tb Tb O O O Ti O O O O Ti Tb O Tb O O Tb O O", "tags": "001010011000010001111111000001010000111000110110110101100110010001101110211221221112112121212112221212111221111211212211222211222212122112121221111111111111111111111", "positions_angstrom": [[4.132, 8.754, 5.915], [2.688, 8.373, 5.214], [9.857, 9.452, 12.203], [7.721, 10.191, 6.277], [8.287, 9.037, 12.221], [3.812, 10.216, 6.523], [1.936, 1.716, 6.034], [3.892, 3.176, 10.024], [4.074, 8.938, 12.169], [5.612, 3.394, 6.627], [0.353, 2.418, 8.124], [10.269, 0.332, 6.63], [8.254, 7.881, 8.451], [9.282, 2.774, 10.313], [8.756, 3.938, 7.886], [3.432, 5.638, 8.334], [9.342, 2.672, 8.717], [1.955, 1.825, 10.85], [2.073, 7.309, 12.149], [6.258, 2.757, 10.834], [3.582, 7.54, 11.547], [5.72, 5.216, 10.178], [8.058, 2.344, 12.622], [1.284, 6.383, 9.847], [0.407, 1.832, 6.585], [3.043, 1.366, 8.303], [9.001, 9.326, 8.434], [4.945, 4.82, 6.204], [0.233, 7.231, 5.535], [10.519, 8.4, 11.121], [9.237, 6.753, 5.974], [3.503, 7.717, 9.942], [8.638, 3.799, 6.259], [2.546, 6.866, 8.958], [3.883, 5.871, 6.779], [1.753, 7.31, 6.061], [0.703, 6.94, 11.246], [6.583, 3.038, 12.412], [4.187, 0.491, 10.454], [9.83, 2.774, 5.758], [2.514, 5.866, 5.883], [5.71, 3.415, 8.232], [0.146, 2.709, 12.53], [1.753, 2.339, 12.39], [7.04, 8.724, 6.057], [6.616, 4.66, 12.563], [10.622, 9.272, 13.612], [8.46, 1.379, 8.239], [5.41, 3.667, 9.782], [9.809, 0.468, 11.601], [4.424, 7.41, 6.803], [7.313, 8.283, 11.179], [5.634, 8.903, 5.253], [5.862, 5.776, 11.706], [9.396, 2.022, 11.75], [9.16, 6.843, 7.596], [8.917, 5.226, 5.546], [3.26, 1.685, 9.882], [8.054, 7.473, 9.974], [3.354, 1.25, 6.735], [6.888, 8.104, 7.579], [10.434, 5.752, 11.984], [7.098, 3.296, 5.962], [4.581, 2.198, 6.223], [8.854, 0.055, 7.389], [2.36, 1.376, 13.5], [5.884, 0.316, 12.559], [1.863, 7.658, 7.68], [6.664, 7.108, 12.037], [4.332, 6.217, 12.091], [5.084, 10.08, 11.449], [8.114, 7.74, 5.311], [9.668, 1.183, 23.566], [7.157, 1.31, 18.324], [8.545, 4.711, 19.926], [6.859, 1.18, 23.616], [9.669, 4.685, 23.563], [8.619, 8.253, 19.944], [1.929, 2.932, 21.804], [4.424, 8.181, 23.567], [3.27, 10.051, 17.95], [0.559, 1.17, 19.81], [9.672, 6.134, 15.933], [0.463, 9.93, 23.192], [8.522, 10.063, 17.83], [1.905, 1.183, 18.357], [4.419, 1.188, 23.562], [3.208, 1.148, 19.988], [8.296, 1.182, 22.093], [0.709, 2.742, 17.668], [4.46, 6.431, 21.607], [8.995, 0.836, 14.831], [9.675, 8.183, 23.566], [5.738, 1.144, 19.831], [0.691, 10.194, 17.661], [4.416, 4.685, 23.567], [6.858, 4.681, 23.617], [4.454, 2.938, 21.607], [4.506, 2.804, 19.541], [5.713, 6.432, 23.193], [7.457, 4.738, 18.107], [3.048, 4.683, 22.091], [9.796, 9.879, 19.441], [10.025, 6.347, 19.462], [4.416, 6.581, 19.433], [7.179, 2.932, 21.803], [0.466, 6.432, 23.188], [2.539, 4.231, 15.824], [0.692, 4.622, 19.66], [8.647, 2.884, 18.111], [8.525, 1.104, 19.948], [9.705, 2.931, 21.609], [10.036, 2.962, 19.542], [2.056, 8.331, 17.738], [8.296, 4.682, 22.092], [4.641, 9.909, 19.546], [9.708, 9.93, 21.609], [1.609, 4.682, 23.614], [8.141, 4.744, 16.24], [2.087, 4.52, 17.668], [1.609, 1.181, 23.62], [6.865, 8.183, 23.618], [7.182, 9.931, 21.801], [5.708, 2.932, 23.19], [6.187, 9.245, 15.59], [6.134, 3.253, 18.539], [7.184, 6.433, 21.806], [5.716, 9.93, 23.191], [1.932, 9.932, 21.804], [4.459, 9.929, 21.61], [5.828, 10.18, 17.861], [9.709, 6.433, 21.606], [0.555, 8.075, 19.145], [3.051, 8.183, 22.093], [3.045, 1.182, 22.093], [0.816, 8.049, 16.185], [3.636, 4.669, 19.861], [1.935, 6.434, 21.799], [8.666, 6.479, 17.996], [0.459, 2.931, 23.193], [3.212, 8.255, 19.901], [8.3, 8.182, 22.094], [1.615, 8.18, 23.616], [5.7, 8.208, 19.484], [2.284, 3.837, 12.88], [9.158, 2.704, 15.952], [1.953, 8.201, 14.326], [6.75, 0.672, 14.522], [7.113, 1.838, 16.387], [3.271, 2.716, 17.952], [0.881, 6.311, 14.427], [0.684, 4.837, 13.445], [3.37, 8.528, 15.947], [5.934, 6.04, 18.186], [5.657, 2.645, 13.658], [9.949, 4.325, 14.607], [4.665, 9.834, 16.316], [7.181, 8.174, 17.752], [0.409, 5.624, 17.391], [3.662, 2.751, 14.65], [6.153, 9.213, 10.539], [2.96, 6.471, 17.97], [9.73, 9.615, 15.882], [4.461, 0.863, 15.47], [8.597, 7.785, 15.787]]}, "notes_on_the_results": {"known_limit": "Where our DFT code holds a lanthanide's 4f shell in the core, it uses pslibrary's PAW files with an added f projector. That projector was set by agreement with VASP, so a repeat in VASP isn't wholly independent. "}, "run_times": ["melt and quench of 2 cells with the learned potential PET-MAD, 64 runs (165 atoms): 2,053 to 5,616 s each on 4 vCPUs (AMD EPYC, Intel Xeon).", "r²SCAN relaxation in our DFT code, 128 runs (165 atoms): 130 to 933 s each on 16 vCPUs (AMD EPYC, Intel Xeon).", "HSE06 single point in our DFT code, 4 runs (165 atoms): 661 to 766 s each on 16 vCPUs (AMD EPYC)."]}